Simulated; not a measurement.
{"formula": "La5Si2Te2", "space_group": "Cmce", "property": "magnetic ground state among collinear orders", "method": {"name": "r²SCAN+rVV10", "program": "dft", "known_error": "On metals with no moment on V to Ni or in an f shell in our tests, it told rightly whether a magnet has a net moment or is an antiferromagnet in 4 of 7, gave moments to 7 of 18 that have no magnetic order, and made weak magnets' moments several times too large. Its competing phases and elements may have used any of our builds. Put on one zero, their energies agreed within 0.13 meV per atom in nine of ten, but about one magnetic run in fifty ended in another state."}, "notes": ["The moments are spins alone, and a site's is that within a sphere whose radius is about 0.4 of its atom's shortest bond.", "A label such as La1 counts that element's sites, in the structure's order.", "The values with spin–orbit coupling rest on a further run, with no atom moved and the spins started along c. All the others leave it out.", "r²SCAN+rVV10 can give a metal moments that are too large, or that the real one lacks, and can choose the wrong order."], "caution": "Some of these results are doubtful; see the notes after them.", "structure": {"cell": {"a": 15.992, "b": 8.207, "c": 8.197}, "sites": [["La", "4a", 0, 0, 0], ["La", "16g", 0.1267, 0.1768, 0.324], ["Si", "8f", 0, 0.1095, 0.6105], ["Te", "8d", 0.2093, 0, 0]], "relaxed_in": "r²SCAN+rVV10", "starting_structure": "a calculated one from the Alexandria database"}, "values": {"magnetic_order": "antiferromagnetic", "kind_of_order_is_decided_in_this_method": true, "net_moment_μB_per_formula_unit": 0.0, "site_moments_μB": {"La1": [0.47, -0.47], "La2": [0.12, -0.12]}, "with_spin_orbit": {"sizes_of_spin_moments_μB": {"La": {"from": 0.11, "to": 0.46}}}, "without_it_on_the_same_k_points": {"sizes_of_spin_moments_μB": {"La": {"from": 0.11, "to": 0.46}}}, "list_of_orders": [{"order": "the ground state's order (spins opposed in none of the La1–La1 pairs at 5.80 Å and all at 8.99 Å)", "energy_meV_per_magnetic_atom": -39}, {"order": "spins opposed in half of the La1–La1 pairs at 5.80 Å and half at 8.99 Å", "energy_meV_per_magnetic_atom": -4.0}, {"order": "parallel spins", "energy_meV_per_magnetic_atom": 0}, {"order": "spins opposed in all of the La1–La1 pairs at 5.80 Å and none at 8.99 Å", "energy_meV_per_magnetic_atom": 24}]}, "ground_state": {"method": "r²SCAN+rVV10", "program": "dft", "energy_above_hull_meV_per_atom": 29}, "notes_on_the_results": {"notes": ["By their coarse meshes of k-points, the list's energies can be several meV off.", "Spins are parallel out to 8.20 Å, and opposed in all of the La1–La1 pairs at 8.99 Å and in none at 11.60 Å. The spins form alternating (100) layers, 8.0 Å apart.", "This is the lowest state found from six collinear starts. The list's distances and energies, per magnetic atom, are from rougher runs with fewer k-points, on the structure relaxed from parallel spins. With the two compared states relaxed and with the full k-points, this state lies 42 meV per magnetic atom below parallel spins. The list leaves out further states, from +26 up. The atoms that count as magnetic here are 1/5 of the La."]}}